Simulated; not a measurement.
{"formula": "Ca19Ag8N7", "space_group": "Fm-3m", "property": "phonon spectrum", "method": {"name": "harmonic phonons by finite displacements in r²SCAN", "program": "Our DFT code for the forces and phonopy 4.13 for the interpolation, with our own scripts for the force constants and sums", "known_error": "In our tests of r²SCAN, 11 of 136 crystals with a measured structure had an imaginary mode, and in 7 crystals whose lowest mode was at 20i to 73i cm⁻¹, VASP's lay within 9 cm⁻¹ of it."}, "notes": ["The force constants are from frozen waves at 3 distinct wavevectors, on a superlattice that is at least 20 Å across. The softest waves were calculated again with more k-points.", "The electrons are smeared by 0.15 eV, which weakens any anomaly that comes from the Fermi surface.", "The zone's boundary is listed only where a wave doubles the cell.", "In a metal an imaginary mode can depend on the functional: in our test on a compound without moments, one of about 70i cm⁻¹ in r²SCAN was a real 75 in PBEsol.", "The k-points can move a metal's low modes far: in our tests a denser mesh raised one by half in one metal, and made a large imaginary one real in another.", "The dispersion's lines are in the reciprocal axes of the conventional cell, and run from Γ up to the wave that doubles the primitive cell. A point with * is interpolated, which is least sure for the lowest branches, and can make a real mode imaginary. Only the lowest and the highest modes are listed, and … stands for the rest.", "A negative frequency is an imaginary one."], "caution": "Some of these results are doubtful; see the notes after them.", "values": {"has_imaginary_modes": true, "most_imaginary_frequency_cm-1": -35, "most_imaginary_at": "Γ", "highest_frequency_cm-1": 521, "optical_frequencies_at_gamma_cm-1": [-35, -35, -35, 48, 48, 48, 55, 55, 55, 57, 57, 57, 58, 58, 58, 58, 58, 70, 70, 74, 74, 74, 79, 79, 79, 90, 90, 90, 99, 100, 100, 100, 102, 113, 113, 113, 118, 118, 145, 145, 145, 157, 157, 157, 164, 167, 167, 167, 167, 167, 172, 172, 172, 186, 186, 186, 202, 202, 202, 209, 213, 213, 213, 217, 217, 224, 224, 224, 256, 256, 256, 262, 275, 275, 281, 281, 281, 305, 305, 305, 314, 356, 356, 356, 357, 357, 357, 393, 393, 393, 402, 402, 414, 414, 414, 439, 439, 439, 521], "frequencies_at_zone_boundary_cm-1": {"X": [-32, 43, 43, 43, 47, 47, 50, 50, 53, 56, 57, 57, 57, 60, 60, 60, 63, 66, 67, 71, 71, 72, 77, 78, 78, 79, 79, 84, 84, 98, 99, 100, 100, 103, 103, 103, 111, 113, 113, 113, 119, 134, 134, 143, 143, 155, 159, 159, 159, 163, 166, 177, 177, 178, 179, 183, 188, 188, 190, 192, 196, 198, 204, 204, 205, 205, 207, 207, 211, 216, 224, 236, 248, 263, 263, 264, 275, 287, 287, 293, 300, 304, 304, 315, 350, 351, 351, 358, 359, 359, 385, 400, 400, 405, 406, 415, 415, 419, 439, 442, 442, 514], "L": [35, 35, 37, 37, 48, 48, 49, 52, 52, 53, 54, 54, 56, 58, 58, 58, 58, 59, 63, 63, 71, 71, 72, 72, 74, 75, 75, 75, 92, 92, 95, 100, 100, 108, 108, 109, 115, 115, 116, 117, 117, 142, 142, 145, 145, 145, 147, 155, 165, 166, 166, 169, 169, 185, 185, 186, 186, 188, 188, 195, 195, 199, 199, 202, 205, 205, 212, 212, 218, 222, 222, 237, 256, 256, 256, 275, 275, 287, 287, 291, 303, 303, 304, 313, 349, 349, 358, 369, 369, 371, 374, 374, 384, 408, 416, 416, 423, 423, 433, 433, 444, 515]}, "dispersion_cm-1": {"(ζ, 0, 0)": {"ζ = 0": [-35, -35, -35, 0, 0, 0, 48, 48, 48, 55, 55, 55, 57, 57, 57, 58, 58, 58, 58, 58, 70, 70, 74, 74, 74, 79, 79, 79, 90, 90, 90, 99, 100, 100, 100, 102, 113, 113, 113, "…", 393, 393, 393, 402, 402, 414, 414, 414, 439, 439, 439, 521], "ζ = 1/2*": [-34, 26, 26, 36, 36, 42, 45, 48, 48, 54, 54, 55, 57, 57, 58, 58, 60, 60, 62, 65, 69, "…", 415, 415, 418, 436, 440, 440, 517], "ζ = 1": [-32, 43, 43, 43, 47, 47, 50, 50, 53, 56, 57, 57, 57, 60, 60, 60, 63, 66, 67, 71, 71, 72, "…", 415, 415, 419, 439, 442, 442, 514]}, "(ζ, ζ, 0)": {"ζ = 0": [-35, -35, -35, 0, 0, 0, 48, 48, 48, 55, 55, 55, 57, 57, 57, 58, 58, 58, 58, 58, 70, 70, 74, 74, 74, 79, 79, 79, 90, 90, 90, 99, 100, 100, 100, 102, 113, 113, 113, "…", 393, 393, 393, 402, 402, 414, 414, 414, 439, 439, 439, 521], "ζ = 1/2*": [32, 32, 36, 39, 46, 48, 48, 48, 49, 55, 55, 56, 56, 57, 58, "…", 423, 433, 440, 441, 515], "ζ = 1": [-32, 43, 43, 43, 47, 47, 50, 50, 53, 56, 57, 57, 57, 60, 60, 60, 63, 66, 67, 71, 71, 72, "…", 415, 415, 419, 439, 442, 442, 514]}, "(ζ, ζ, ζ)": {"ζ = 0": [-35, -35, -35, 0, 0, 0, 48, 48, 48, 55, 55, 55, 57, 57, 57, 58, 58, 58, 58, 58, 70, 70, 74, 74, 74, 79, 79, 79, 90, 90, 90, 99, 100, 100, 100, 102, 113, 113, 113, "…", 393, 393, 393, 402, 402, 414, 414, 414, 439, 439, 439, 521], "ζ = 1/4*": [-13, 12, 12, 23, 23, 39, 47, 47, 48, 55, 55, 55, 56, 58, 58, 59, 59, 60, 60, 65, 69, 69, 73, 73, "…", 413, 413, 415, 415, 437, 437, 441, 518], "ζ = 1/2": [35, 35, 37, 37, 48, 48, 49, 52, 52, 53, 54, 54, 56, 58, 58, 58, 58, 59, 63, 63, 71, 71, 72, 72, "…", 416, 416, 423, 423, 433, 433, 444, 515]}}, "density_of_states": {"bin_width_cm-1": 40, "percent_of_modes": [2, 24, 13, 7, 14, 10, 5, 7, 4, 5, 7, 1, 1, 0], "percent_imaginary": 0.5}, "mean_frequency_cm-1": null, "zero_point_energy_meV_per_atom": null, "vibrational_entropy_J_per_K_mol_atoms": null, "isochoric_heat_capacity_J_per_K_mol_atoms": null}, "structure": {"cell": {"a": 14.475}, "sites": [["Ca", "4a", 0, 0, 0], ["Ca", "24e", 0.3349, 0, 0], ["Ca", "48h", 0, 0.1648, 0.1648], ["Ag", "32f", 0.3223, 0.3223, 0.3223], ["N", "4b", 0.5, 0.5, 0.5], ["N", "24e", 0.174, 0, 0]], "relaxed_in": "r²SCAN", "starting_structure": "a measured one from the Crystallography Open Database"}, "ground_state": {"method": "r²SCAN", "program": "our DFT code", "energy_above_hull_meV_per_atom": 54, "magnetic_order": "none"}, "notes_on_the_results": {"notes": ["There are imaginary modes at 2 of the 3 wavevectors that were calculated. The lowest calculated mode is 35i cm⁻¹ at Γ. It has 94% of its kinetic energy on Ca. Ca moves furthest. So the crystal, as calculated, would distort at 0 K, unless zero-point motion prevents it. Heat can make such a structure stable, which harmonic phonons can't show.", "The sums over the modes don't count as values, since they need every mode to be real. With every imaginary mode, which is 0.5% of all, taken as a real one of the same size, the sums over the zone give a mean frequency of 189 cm⁻¹, a zero-point energy of 35.2 meV per atom, and at 298 K an entropy of 34.5 and a heat capacity of 22.8 J/(K·mol of atoms). The lowest gap in the spectrum runs from 119 to 134 cm⁻¹.", "The remaining notes are on the crystal's structure and ground state.", "Its volume ends 5% smaller than in the measured structure from which it began, which is beyond the usual error."]}, "run_times": {"this_property": ["Our DFT code, r²SCAN single point, 52 runs: from 32 s (34 atoms, 6×6×6 k-mesh) to 12 min (68 atoms, 108 k-points) on 16 vCPUs, summing to 4.6 h.", "phonopy, phonon spectrum and thermal properties from given force constants (34 atoms): 3 s on 4 vCPUs (Intel Xeon).", "phonopy, phonon density of states from given force constants (34 atoms): 2 s on 4 vCPUs (Intel Xeon).", "phonopy, phonon dispersion from given force constants (34 atoms): 2 s on 4 vCPUs (Intel Xeon).", "Together these used 74 vCPU-hours."]}}